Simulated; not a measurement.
{"formula": "Th2N2Te", "space_group": "I4/mmm", "property": "Bader charges", "method": {"name": "r²SCAN, with Bader's analysis of the density", "program": "our DFT code", "known_error": "In our tests on over 100 crystals, our DFT code's and VASP's mean charges of an element differed by 0.01 e in the median, and by about 0.3 e at most, in perchlorates, where our DFT code's match a calculation with all the electrons."}, "notes": ["A Bader charge is not an oxidation state: in a salt it's usually smaller, and in an alloy it also counts how the atoms share the space.", "Our own script averages the atoms' charges, and gives any maximum of the density on a bond between two like atoms of a non-metal or metalloid to those atoms.", "The values leave out spin–orbit coupling.", "The remaining notes are on the crystal's structure and ground state.", "The gap in r²SCAN is typically 20 to 30% too narrow, by our tests.", "With spin–orbit coupling a gap in r²SCAN is usually too narrow, so it needn't be nearer the real one than the gap without."], "values": {"mean_charges_e": {"Th": 2.37, "N": -1.73, "Te": -1.28}, "mean_basin_volumes_Å3": {"Th": 20.9, "N": 14.1, "Te": 41.1}}, "structure": {"cell": {"a": 4.103, "c": 13.177}, "sites": [["Th", "4e", 0, 0, 0.3364], ["N", "4d", 0, 0.5, 0.25], ["Te", "2a", 0, 0, 0]], "relaxed_in": "r²SCAN", "starting_structure": "a measured one from the Crystallography Open Database"}, "ground_state": {"method": "r²SCAN", "program": "our DFT code", "energy_above_hull_meV_per_atom": 0, "magnetic_order": "none"}, "run_times": {"this_property": ["Our DFT code, r²SCAN single point with Bader charges (5 atoms, 400 k-points): 6 s on 4 vCPUs (AMD EPYC)."]}}